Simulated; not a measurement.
{"formula": "LaTiGe", "space_group": "P4/nmm", "property": "relaxed structure and formation energy", "method": {"name": "r²SCAN", "program": "dft", "known_error": "On alloys and other crystals with few anions or none in our tests, it missed measured formation enthalpies by 0.05 eV per atom and volumes by 1.5% on average. Its competing phases and elements may have used one too. Put on one zero, their energies agreed within 0.13 meV per atom in nine of ten, but about one magnetic run in fifty ended in another state."}, "notes": ["A learned potential took the relaxation's first steps, and DFT finished it. No distortion of lower symmetry was looked for, except any that an order of spins or orbitals brings, so the crystal may be unstable against one.", "The hull is built from a list of measured and predicted phases of these elements, in the same method. Most of those were relaxed by a learned potential and then loosely by DFT, which in a few left the potential's cell as it was.", "In our tests the cohesive energies of 22 transition metals missed by 0.4 eV per atom on average, and a compound carries its elements' errors in proportion.", "The states at the Fermi level are averaged over about 0.1 eV.", "r²SCAN can give a metal moments that are too large, or that the real one lacks, and can choose the wrong order."], "caution": "Some of these results are doubtful; see the notes after them.", "structure": {"origin_choice": 2, "cell": {"a": 4.154, "c": 8.293}, "sites": [["La", "2c", 0.25, 0.25, 0.3486], ["Ti", "2a", 0.75, 0.25, 0], ["Ge", "2c", 0.25, 0.25, 0.7882]], "relaxed_in": "r²SCAN", "before_relaxation": {"source": "a calculated one from the Materials Project", "space_group": "P4/nmm", "origin_choice": 2, "cell": {"a": 4.159, "c": 8.28}, "sites": [["La", "2c", 0.25, 0.25, 0.3499], ["Ti", "2a", 0.75, 0.25, 0], ["Ge", "2c", 0.25, 0.25, 0.7877]]}}, "values": {"formation_energy_eV_per_atom": -0.729, "energy_above_hull_meV_per_atom": 6, "cohesive_energy_eV_per_atom": 4.89, "band_gap_eV": 0.0, "states_at_fermi_level_per_eV_per_atom": 0.51, "unenhanced_sommerfeld_coefficient_mJ_per_K2_per_mol_of_atoms": 1.2, "density_g_per_cm3": 6.02, "volume_Å3_per_atom": 23.85, "magnetic_order": "antiferromagnetic", "kind_of_order_is_decided_in_this_method": true, "net_moment_μB_per_formula_unit": 0.0, "dimensions_of_bonding": 3, "is_polar": false, "nearest_neighbours_Å": {"Ti–Ge": 2.72, "La–Ge": 3.15}, "neighbours": {"La": "5 Ge (4 at 3.15 and 1 at 3.65 Å), 4 Ti at 3.56 Å and 4 La at 3.86 Å", "Ti": "4 Ge at 2.72 Å, 4 Ti at 2.94 Å and 4 La at 3.56 Å", "Ge": "4 Ti at 2.72 Å and 5 La (4 at 3.15 and 1 at 3.65 Å)"}, "lowest_mixture_of_other_formulas": [{"formula": "La4Ge3", "space_group": "I-43d", "share_of_atoms": 0.583, "formation_energy_eV_per_atom": -0.974, "structure_is_by_analogy": true}, {"formula": "Ti2Ge", "space_group": "P-62m", "share_of_atoms": 0.25, "formation_energy_eV_per_atom": -0.67, "structure_is_from": "Alexandria"}, {"formula": "Ti", "share_of_atoms": 0.167}], "energy_above_that_mixture_meV_per_atom": 6}, "notes_on_the_results": {"notes": ["The formation energy is relative to double hcp La, ω-Ti (lower in r²SCAN than its usual form) and diamond Ge.", "Another structure of this formula, one built by analogy in space group I4/mmm, lies 4 meV per atom above the crystal, which counts as a tie, and has nearly the same volume.", "The relaxed crystal is itself among the listed phases, one from the Materials Project, and the Materials Project or the COD lists a sample in its space group.", "In its magnetic order, a distortion shifts atoms by up to 0.04 Å, which is averaged out in the structure that is given."]}, "run_times": {"relaxation_and_ground_state": ["r²SCAN single point, 9 runs: from 7 s (6 atoms, 294 k-points, light settings) to 30 s (6 atoms, 576 k-points, spin-polarised) on 4 vCPUs (AMD EPYC), summing to 2.4 min.", "r²SCAN single point, 8 runs (spin-polarised): from 8 s (12 atoms, 150 k-points, light settings) to 39 s (24 atoms, 144 k-points) on 16 vCPUs, summing to 2.7 min.", "r²SCAN relaxation, 4 runs (spin-polarised): from 15 s (6 atoms, 294 k-points, 6 steps) to 58 s (24 atoms, 80 k-points, 6 steps) on 16 vCPUs (AMD EPYC), summing to 1.9 min.", "r²SCAN single point (6 atoms, 294 k-points, spin-polarised, light settings): 63 s on 4 vCPUs (AMD EPYC).", "r²SCAN single point with band energies (24 atoms, 144 k-points, bands at 104 k-points, spin-polarised): 2.0 min on 16 vCPUs (AMD EPYC).", "Together these used 2.0 vCPU-hours."]}}